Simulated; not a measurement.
{"formula": "K2NaGaAs2", "space_group": "Ibam", "property": "Seebeck coefficient against doping and temperature", "of": {"carriers": "electrons"}, "method": {"name": "Boltzmann equation at a constant relaxation time, on r²SCAN's bands with spin–orbit coupling and without rVV10", "program": "The DFT code and BoltzTraP2 26.3.1", "known_error": "In our only tests with gaps over 1 eV in r²SCAN, on three oxides and TiCoSb, whose gaps reach 2.2 eV, it fell short of all 14 measured coefficients, typically by a third."}, "notes": ["BoltzTraP2 interpolated the bands from 253 k-points that symmetry leaves distinct, and misses further points near the edges by about 2 meV.", "Each mass is that of one parabolic band with as many electrons and the same conductivity or Seebeck coefficient.", "The values without an axis are for grains of all orientations side by side.", "While one sign of carrier conducts, the coefficient depends on how the relaxation time changes with energy, and not on its length. The second set of values has scattering in proportion to the density of states, which in doped crystals missed measurements by more, nearly always falling short, and sometimes had the wrong sign.", "Doping only moves the Fermi level in the static crystal's bands, which is crude at 10²¹ per cm³. Phonon drag and polarons are left out, and whether the crystal can be so doped or so heated isn't calculated.", "The remaining notes are on the crystal's structure and ground state.", "The gap in r²SCAN+rVV10 is typically 20 to 30% too narrow, by our tests."], "caution": "Some of these results are doubtful; see the notes after them.", "structure": {"cell": {"a": 6.671, "b": 14.743, "c": 6.535}, "sites": [["K", "8j", 0.2401, 0.1727, 0], ["Na", "4a", 0, 0, 0.25], ["Ga", "4b", 0.5, 0, 0.25], ["As", "8j", 0.2032, 0.4046, 0]], "relaxed_in": "r²SCAN+rVV10", "starting_structure": "a measured one from the Crystallography Open Database"}, "values": {"net_doping_per_cm3": [1e+18, 1e+19, 1e+20, 1e+21], "seebeck_coefficient_microvolt_per_K": {"300 K": [-361, -218, -135, -85], "600 K": [-608, -416, -254, -126], "900 K": [-707, -510, -321, -153]}, "seebeck_coefficient_with_scattering_by_density_of_states_microvolt_per_K": {"300 K": [-228, -56, 28, -24], "600 K": [-399, -206, -42, -40], "900 K": [-506, -310, -129, -66]}, "seebeck_coefficient_by_axis_microvolt_per_K": {"a": {"300 K": [-357, -212, -129, -73], "600 K": [-593, -402, -240, -116], "900 K": [-693, -497, -309, -146]}, "b": {"300 K": [-357, -214, -125, -49], "600 K": [-575, -383, -216, -81], "900 K": [-661, -464, -274, -106]}, "c": {"300 K": [-369, -226, -147, -105], "600 K": [-639, -447, -284, -146], "900 K": [-736, -538, -348, -169]}}, "conductivity_over_relaxation_time_1e18_per_ohm_m_s": {"300 K": [0.1, 0.82, 5.1, 32], "600 K": [0.048, 0.47, 4.1, 30], "900 K": [0.036, 0.35, 3.4, 28]}, "conductivity_over_relaxation_time_by_axis_1e18_per_ohm_m_s": {"a": {"300 K": [0.1, 0.81, 4.8, 26], "600 K": [0.044, 0.43, 3.6, 25], "900 K": [0.031, 0.3, 2.9, 23]}, "b": {"300 K": [0.093, 0.74, 4.5, 20], "600 K": [0.038, 0.37, 3.1, 17], "900 K": [0.023, 0.23, 2.1, 14]}, "c": {"300 K": [0.11, 0.92, 6.0, 49], "600 K": [0.061, 0.6, 5.5, 50], "900 K": [0.053, 0.52, 5.1, 48]}}, "undoped_seebeck_coefficient_microvolt_per_K": {"900 K": -643}, "undoped_seebeck_coefficient_with_scattering_by_density_of_states_microvolt_per_K": {"900 K": -773}, "undoped_seebeck_coefficient_by_axis_microvolt_per_K": {"a": {"900 K": -406}, "b": {"900 K": -845}, "c": {"900 K": -727}}, "undoped_conductivity_over_relaxation_time_1e18_per_ohm_m_s": {"900 K": 0.0013}, "undoped_conductivity_over_relaxation_time_by_axis_1e18_per_ohm_m_s": {"a": {"900 K": 0.0013}, "b": {"900 K": 0.00073}, "c": {"900 K": 0.0018}}, "undoped_carriers_of_each_sign_per_cm3": {"900 K": 2.9e+16}, "fermi_level_above_the_conduction_band_bottom_eV": {"300 K": [-0.03, 0.04, 0.12, 0.25], "600 K": [-0.18, -0.06, 0.07, 0.23], "900 K": [-0.37, -0.2, -0.01, 0.21]}, "conductivity_mass_in_electron_masses": {"300 K": [0.28, 0.34, 0.56, 0.88], "600 K": [0.59, 0.6, 0.7, 0.93], "900 K": [0.79, 0.8, 0.83, 0.99]}, "seebeck_mass_in_electron_masses": {"300 K": [0.36, 0.52, 1.1, 3.0], "600 K": [1.2, 1.3, 1.6, 2.4], "900 K": [1.7, 1.8, 1.9, 2.1]}, "highest_power_factor_over_relaxation_time_1e10_W_per_m_K2_s": {"300 K": 23, "600 K": 49, "900 K": 66}, "doping_at_that_power_factor_per_cm3": {"300 K": 1e+21, "600 K": 9e+20, "900 K": 9e+20}, "seebeck_coefficient_at_that_power_factor_microvolt_per_K": {"300 K": -85, "600 K": -133, "900 K": -164}, "with_a_coefficient_of_at_least_100_microvolt_per_K": {"highest_power_factor_over_relaxation_time_1e10_W_per_m_K2_s": {"300 K": 18}, "doping_at_that_power_factor_per_cm3": {"300 K": 5e+20}, "seebeck_coefficient_at_that_power_factor_microvolt_per_K": {"300 K": -100}}, "gap_of_these_bands_eV": 1.46}, "ground_state": {"method": "r²SCAN+rVV10", "program": "dft", "energy_above_hull_meV_per_atom": 0, "magnetic_order": "none"}, "notes_on_the_results": {"notes": ["The bands have a gap of 1.46 eV, against a gap of 1.50 eV without spin–orbit coupling.", "Within 0.3 eV of their bottom, the conduction bands have minima at Γ (one valley), at a point near k = (0, 1, 0.27) (2 valleys, 0.09 eV higher), at a point near k = (0.5, 0.43, 0.43) (4 valleys, 0.22 eV higher) and at the zone-boundary point k = (0.5, 0, 0.5) (one valley, 0.27 eV higher). Here k is in the reciprocal axes of the conventional cell. Valleys with a barrier of under 15 meV between them count as one.", "The undoped values hang on the gap, and the coefficient above all on the assumption that electrons and holes have the same relaxation time. At 900 K they hold only for a perfect crystal, since a real one's defects can outnumber so few carriers. At 300 and 600 K the gap is too wide for the sums to give them.", "The highest power factor is sought among the dopings of 10¹⁷ to 10²¹ per cm³ that give the coefficient the carriers' own sign, and leave the Fermi level within 0.5 eV of the gap. At 300 K it is still rising at one of those limits. At 300 K its coefficient is under 100 μV/K in size, so the carriers' own conduction of heat would leave a poor thermoelectric."]}, "run_times": {"this_property": ["r²SCAN single point, 2 runs (12 atoms): 12 s (32 k-points) and 17 s (128 k-points) on 4 vCPUs (AMD EPYC).", "r²SCAN single point with band energies (12 atoms, 32 k-points, bands at 60 k-points): 8 s on 16 vCPUs (AMD EPYC).", "r²SCAN single point with band energies (12 atoms, 32 k-points, bands at 19 k-points): 10 s on 4 vCPUs (AMD EPYC).", "r²SCAN+SOC single point with band energies, 4 runs (12 atoms, 32 k-points): from 8 s (bands at 4 k-points) to 29 s (bands at 157 k-points) on 16 vCPUs, summing to 76 s.", "BoltzTraP2, band interpolation and Boltzmann transport (12 atoms, 9 bands, 253 irreducible k-points): 7 s on 4 vCPUs (AMD EPYC).", "BoltzTraP2, band interpolation and search for valleys (12 atoms, 9 bands, 253 irreducible k-points): 5 s on 4 vCPUs (AMD EPYC).", "Together these used 26 vCPU-minutes."]}}